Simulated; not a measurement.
{"formula": "CoNi3", "space_group": "P4/nmm", "property": "magnetic ground state among collinear orders", "method": {"name": "r²SCAN", "program": "dft", "known_error": "On metals of V to Ni other than oxides and halides in our tests, it told rightly whether a magnet has a net moment or is an antiferromagnet in 82 of 96, made strong magnets' net moments 14% too large on average, and gave moments to 13 of 22 that have no magnetic order. Its competing phases and elements may have used any of our builds. Put on one zero, their energies agreed within 0.13 meV per atom in nine of ten, but about one magnetic run in fifty ended in another state."}, "notes": ["The moments are spins alone, and a site's is that within a sphere whose radius is about 0.4 of its atom's shortest bond.", "A label such as Ni1 counts that element's sites, in the structure's order.", "Moments that are too large can reverse the polarisation's sign, as they do in iron.", "r²SCAN puts the magnetic metals Cr, Fe and Co too low in energy beside many of their compounds, so one that has been made can seem unstable, most of all where that element is among its competing phases.", "In our tests r²SCAN made most magnetic metals' net moments too large, a few by over half. A weak moment can be several times too large, and even a large one may not be real."], "caution": "Some of these results are doubtful; see the notes after them.", "structure": {"origin_choice": 2, "cell": {"a": 2.466, "c": 13.922}, "sites": [["Co", "2c", 0.25, 0.25, 0.0622], ["Ni", "2c", 0.25, 0.25, 0.3136], ["Ni", "2c", 0.25, 0.25, 0.5623], ["Ni", "2c", 0.25, 0.25, 0.8122]], "relaxed_in": "r²SCAN", "starting_structure": "a calculated one from the Alexandria database"}, "values": {"magnetic_order": "ferromagnetic", "kind_of_order_is_decided_in_this_method": true, "net_moment_μB_per_formula_unit": 4.01, "magnetisation_T": 1.1, "site_moments_μB": {"Co": 1.97, "Ni1": 0.78, "Ni2": 0.81, "Ni3": 0.77}, "spin_polarisation_at_fermi_level_percent": -73, "list_of_orders": [{"order": "parallel spins", "energy_meV_per_magnetic_atom": 0}, {"order": "spins opposed in none of the Co–Co pairs at 2.46 Å, half of the Ni2–Ni2 pairs at 2.46 Å and none of the Ni1–Ni3 pairs at 2.47 Å", "energy_meV_per_magnetic_atom": 19.9}, {"order": "spins opposed in none of the Co–Co pairs at 2.46 Å, none of the Ni2–Ni2 pairs at 2.46 Å and all of the Ni1–Ni3 pairs at 2.47 Å", "energy_meV_per_magnetic_atom": 38}]}, "measured": ["Measured on Ni3Co (Fm-3m): ordered moment 1.9 μB (for Co, neutron diffraction).", "Measured on CoNi3 (alloy, Fm-3m): ordered moment 1.9 μB (for Co, neutron diffuse scattering).", "Measured on Ni3Co (Fm-3m): saturation moment per atom 0.9 μB (extrapolated to 0 K and infinite field, magnetic induction).", "Measured on CoNi3 (alloy, Fm-3m): saturation moment per atom 0.9625 μB (magnetic induction).", "Measured on Co0.25Ni0.75 (alloy, fcc, Fm-3m): saturation moment per atom 0.876 μB (298 K)."], "ground_state": {"method": "r²SCAN", "program": "dft", "energy_above_hull_meV_per_atom": 16}, "notes_on_the_results": {"notes": ["By their coarse meshes of k-points, the list's energies can be several meV off.", "The polarisation is averaged over about 0.1 eV, and is negative since it favours the minority spin.", "This is the lowest state found from 40 collinear starts. The list's distances and energies, per Co or Ni atom, are from rougher runs with fewer k-points, on the structure relaxed from parallel spins. With the two compared states relaxed and with the full k-points, the best other state lies 18.8 meV per Co or Ni atom higher. The list leaves out further states, from +57 up."]}}